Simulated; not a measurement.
{"formula": "VNi2Pd6", "space_group": "C2/m", "property": "magnetic ordering temperature, exchange couplings and magnons", "method": {"name": "r²SCAN linear response, with a classical Monte Carlo", "program": "The DFT code and UppASD 6.0.2"}, "notes": ["The spins are turned slightly, with all the electrons free to relax, and the energy is mapped on E = −Σ J e·e over pairs of unit vectors, so a positive J favours parallel spins.", "The Curie–Weiss temperature is much rougher than an ordering temperature, and can have the wrong sign where couplings compete.", "A coupling's neighbours are the number of such pairs that an atom of its first site has, on average.", "An element's sites are numbered as they come in the structure.", "The remaining notes are on the crystal's structure and ground state.", "r²SCAN can give a metal moments that are too large, or that the real one lacks, and can choose the wrong order."], "caution": "Some of these results are doubtful; see the notes after them.", "structure": {"cell": {"a": 8.427, "b": 3.872, "c": 7.988, "beta": 107.15}, "sites": [["V", "2a", 0, 0, 0], ["Ni", "4i", 0.3364, 0, 0.7805], ["Pd", "4i", 0.0013, 0, 0.6795], ["Pd", "4i", 0.3318, 0, 0.4439], ["Pd", "4i", 0.3356, 0, 0.1041]], "relaxed_in": "r²SCAN", "starting_structure": "a calculated one from the Alexandria database"}, "values": {"curie_temperature_K": 303, "mean_field_temperature_K": 333, "curie_weiss_temperature_K": 333, "model_keeps_the_order": true, "magnon_bandwidth_meV": 147, "mean_spins_by_hirshfeld_partitioning_μB": {"V": 1.45}, "chief_couplings": [{"pair": "V–V", "distance_Å": 3.87, "neighbours": 2, "J_meV": 7.47}, {"pair": "V–V", "distance_Å": 4.64, "neighbours": 4, "J_meV": 4.42}, {"pair": "V–V", "distance_Å": 7.18, "neighbours": 4, "J_meV": 1.71}, {"pair": "V–V", "distance_Å": 8.09, "neighbours": 4, "J_meV": 1.62}, {"pair": "V–V", "distance_Å": 8.88, "neighbours": 4, "J_meV": 0.93}, {"pair": "V–V", "distance_Å": 9.75, "neighbours": 2, "J_meV": 1.02}, {"pair": "V–V", "distance_Å": 9.77, "neighbours": 4, "J_meV": 2.4}]}, "ground_state": {"method": "r²SCAN", "program": "dft", "energy_above_hull_meV_per_atom": 55, "magnetic_order": "ferrimagnetic"}, "notes_on_the_results": {"notes": ["In this calculation it is a metal. The moments on Ni (0.81 μB) and Pd2 (0.15 μB) count as induced, and not as spins. Induced moments are by Hirshfeld's partitioning. The spins of V are given the atoms' own moments, by Hirshfeld's partitioning, since the DFT code's figure for the moment that turns with each is much smaller, or of the other sign. The magnons depend on that choice, and are rough.", "All of one atom's couplings add up to: V +86.2 meV. The model fades them out between 12 and 24 Å, and each sum is of the faded ones, though the chief couplings are given whole. Couplings that aren't listed change these sums markedly.", "In the model this order is stable against every small turn, so no spiral, canting or other order lies lower.", "The magnons are from linear spin-wave theory without anisotropy, and the stiffness D of ħω = Dq² is 2740 meV Å², the geometric mean of three principal values that run from 1800 to 3500. That is an exchange stiffness A of 6.2 pJ/m. The stiffness is for the crystal's own net moment, which is 0.49 times the sum of the model's spins. With the two so far apart, neither stiffness is given as a value. The higher magnons would be broadened by the electrons' spin flips.", "The response is on a k-mesh of 800 points, with a smearing of 0.1 eV.", "A metal's distant couplings converge slowly. In our test on 142 metals of up to 16 atoms, by the force theorem, a k-mesh 1.5 times as fine, with the couplings faded out by 36 Å, changed the mean-field temperature by a median 1%. It changed those stiffnesses and magnon speeds that we would give as values by a median 3%, and one in ten by over 14%, and it reversed the order's stability against small turns in 9 of the metals."]}, "run_times": {"this_property": ["r²SCAN single point (9 atoms, 128 k-points, spin-polarised, light settings): 19 s on 4 vCPUs (Intel Xeon).", "r²SCAN single point with exchange couplings (9 atoms, 800 k-points, spin-polarised): 12 min on 8 vCPUs (Intel Xeon).", "UppASD, classical Heisenberg Monte Carlo temperature scan with the model's ground state and spin waves (1 spin and 227 couplings per cell, supercells of some thousands of spins): 4.3 min on 2 vCPUs (AMD EPYC).", "Together these used 1.7 vCPU-hours."]}}